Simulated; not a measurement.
{"formula": "CoPS", "space_group": "Pbca", "property": "Seebeck coefficient against doping and temperature", "of": {"carriers": "holes"}, "method": {"name": "Boltzmann equation at a constant relaxation time, on r²SCAN's bands with spin–orbit coupling", "program": "The DFT code and BoltzTraP2 26.3.1", "known_error": "In our only tests with gaps over 1 eV in r²SCAN, on three oxides and TiCoSb, whose gaps reach 2.2 eV, it fell short of all 14 measured coefficients, typically by a third. Our checks add no k-points between the lines that a note describes, so a value can occasionally be off by several times what they show, above all where many bands cross near an edge, as in a supercell."}, "notes": ["Each mass is that of one parabolic band with as many holes and the same conductivity or Seebeck coefficient. Those are of the holes alone, and count the undoped crystal's own among them.", "The values without an axis are for grains of all orientations side by side.", "While one sign of carrier conducts, the coefficient depends on how the relaxation time changes with energy, and not on its length. The second set of values has scattering in proportion to the density of states, which in doped crystals missed measurements by more, nearly always falling short, and sometimes had the wrong sign.", "The highest power factor is sought among the dopings of 10¹⁷ to 10²¹ per cm³ that give the coefficient the carriers' own sign, and leave the Fermi level within 0.5 eV of the gap.", "Doping only moves the Fermi level in the static crystal's bands, which is crude at 10²¹ per cm³. Phonon drag and polarons are left out, and whether the crystal can be so doped or so heated isn't calculated.", "The remaining notes are on the crystal's structure and ground state.", "The gap in r²SCAN is typically 20 to 30% too narrow, by our tests."], "caution": "Some of these results are doubtful; see the notes after them.", "values": {"net_doping_per_cm3": [1e+18, 1e+19, 1e+20, 1e+21], "seebeck_coefficient_microvolt_per_K": {"300 K": [543, 347, 164, 62], "600 K": [652, 454, 263, 116], "900 K": [673, 526, 332, 160]}, "seebeck_coefficient_with_scattering_by_density_of_states_microvolt_per_K": {"300 K": [489, 293, 115, -15], "600 K": [579, 381, 189, 22], "900 K": [618, 442, 246, 66]}, "seebeck_coefficient_by_axis_microvolt_per_K": {"a": {"300 K": [550, 353, 170, 63], "600 K": [656, 458, 266, 115], "900 K": [665, 525, 331, 156]}, "b": {"300 K": [551, 354, 172, 58], "600 K": [656, 458, 266, 109], "900 K": [686, 524, 329, 153]}, "c": {"300 K": [524, 328, 144, 71], "600 K": [639, 442, 253, 133], "900 K": [648, 532, 340, 181]}}, "conductivity_over_relaxation_time_1e18_per_ohm_m_s": {"300 K": [0.044, 0.44, 4.1, 29], "600 K": [0.034, 0.34, 3.2, 24], "900 K": [0.026, 0.24, 2.4, 19]}, "conductivity_over_relaxation_time_by_axis_1e18_per_ohm_m_s": {"a": {"300 K": [0.027, 0.27, 2.6, 19], "600 K": [0.022, 0.22, 2.1, 16], "900 K": [0.017, 0.16, 1.5, 12]}, "b": {"300 K": [0.068, 0.68, 6.5, 51], "600 K": [0.056, 0.56, 5.4, 40], "900 K": [0.043, 0.4, 3.9, 31]}, "c": {"300 K": [0.037, 0.36, 3.1, 16], "600 K": [0.024, 0.24, 2.3, 15], "900 K": [0.019, 0.17, 1.7, 13]}}, "undoped_seebeck_coefficient_microvolt_per_K": {"600 K": 397, "900 K": 196}, "undoped_seebeck_coefficient_with_scattering_by_density_of_states_microvolt_per_K": {"600 K": 715, "900 K": 462}, "undoped_seebeck_coefficient_by_axis_microvolt_per_K": {"a": {"600 K": 393, "900 K": 137}, "b": {"600 K": 526, "900 K": 355}, "c": {"600 K": null, "900 K": null}}, "undoped_conductivity_over_relaxation_time_1e18_per_ohm_m_s": {"600 K": 9.4e-05, "900 K": 0.0088}, "undoped_conductivity_over_relaxation_time_by_axis_1e18_per_ohm_m_s": {"a": {"600 K": 6e-05, "900 K": 0.006}, "b": {"600 K": 0.00014, "900 K": 0.013}, "c": {"600 K": 7.7e-05, "900 K": 0.0077}}, "undoped_carriers_of_each_sign_per_cm3": {"600 K": 1900000000000000.0, "900 K": 2.3e+17}, "fermi_level_below_the_valence_band_top_eV": {"300 K": [-0.1, -0.04, 0.03, 0.18], "600 K": [-0.27, -0.15, -0.02, 0.15], "900 K": [-0.46, -0.29, -0.11, 0.1]}, "conductivity_mass_in_electron_masses": {"300 K": [0.64, 0.64, 0.69, 0.98], "600 K": [0.83, 0.83, 0.87, 1.2], "900 K": [1.2, 1.2, 1.2, 1.5]}, "seebeck_mass_in_electron_masses": {"300 K": [1.5, 1.5, 1.5, 2.1], "600 K": [1.7, 1.7, 1.8, 2.1], "900 K": [2.0, 2.0, 2.0, 2.2]}, "highest_power_factor_over_relaxation_time_1e10_W_per_m_K2_s": {"300 K": 11, "600 K": 32, "900 K": 48}, "doping_at_that_power_factor_per_cm3": {"300 K": 1e+20, "600 K": 7e+20, "900 K": 1e+21}, "seebeck_coefficient_at_that_power_factor_microvolt_per_K": {"300 K": 144, "600 K": 132, "900 K": 163}, "gap_of_these_bands_eV": 1.21}, "structure": {"cell": {"a": 5.404, "b": 5.462, "c": 10.826}, "sites": [["Co", "8c", 0.0051, 0.1845, 0.1256], ["P", "8c", 0.1204, 0.6862, 0.5684], ["S", "8c", 0.1156, 0.0767, 0.3233]], "relaxed_in": "r²SCAN", "starting_structure": "a guess, made by putting other elements into another crystal's structure, and relaxing or resizing it with learned potentials"}, "ground_state": {"method": "r²SCAN", "program": "dft", "energy_above_hull_meV_per_atom": 0, "magnetic_order": "none"}, "notes_on_the_results": {"notes": ["The undoped crystal's own electrons and holes change the coefficient by 10 μV/K or more up to 10¹⁸ per cm³ at 900 K, and the second set's often at heavier doping and lower temperature too. Those values hang on the gap, and on giving electrons and holes the same relaxation time. r²SCAN usually makes a gap too narrow. HSE06 gives these bands a gap of 1.88 eV.", "The bands have a gap of 1.21 eV, against a gap of 1.21 eV without spin–orbit coupling.", "Within 0.3 eV of their top, the valence bands have maxima at a point near k = (0, 0.36, 0.22) (4 valleys), at a point near k = (0, 0.38, 0) (2 valleys, 0.16 eV lower) and at the zone-boundary point k = (0.5, 0, 0) (one valley, shared by 2 bands, 0.18 eV lower). Here k is in the reciprocal axes of the conventional cell. Valleys with a barrier of under 15 meV between them count as one. Where two bands cross, the interpolation can make the crossing look like a valley.", "The sums count the calculated bands' states within 1.2 eV of the band edges, with BoltzTraP2's limit on the Fermi function's argument (fd._FD_XMAX) set to 60. For the second set, our script finds the mean squared velocity at each energy in bins of 0.005 meV, on up to eight randomly shifted k-meshes.", "BoltzTraP2 interpolated the bands from 661 k-points that symmetry leaves distinct, and misses further points near the edges by about 2 meV. The crystal's lattice planes lie up to 10.8 Å apart, so each k-point near a band edge was put on a line of 12 across the zone, at right angles to those planes. As a check, the sums were repeated with lines of half as many, and with a Fourier series that is smoother from one line to the next, each time with other random shifts. That changes the given tables of Seebeck coefficients and conductivities by 4% or less, with a coefficient's size taken as at least 86 μV/K and at most 500. Any that it changes by over 5%, or doesn't give, is null, as is an axis's coefficient wherever its conductivity is. So is any mass or power factor that rests on one, or itself changes by over 10%, or whose best doping isn't settled.", "The undoped values hang on the gap, and the coefficient above all on the assumption that electrons and holes have the same relaxation time. At 600 K they hold only for a perfect crystal, since a real one's defects can outnumber so few carriers. At 300 K so few carriers cross the gap that they aren't given."]}, "run_times": {"this_property": ["r²SCAN+SOC single point with band energies, 4 runs (24 atoms, 36 k-points): from 50 s (bands at 36 k-points) to 2.3 min (bands at 91 k-points) on 16 vCPUs, summing to 6.3 min.", "r²SCAN+SOC single point with band energies, 3 runs (24 atoms, 36 k-points): from 65 s (bands at 124 k-points) to 3.1 min (bands at 125 k-points) on 16 vCPUs (Intel Xeon), summing to 6.1 min.", "BoltzTraP2, band interpolation and Boltzmann transport, 3 runs (24 atoms, 28 bands): from 29 s (661 irreducible k-points) to 32 s (500 irreducible k-points) on 4 vCPUs (AMD EPYC), summing to 93 s.", "BoltzTraP2, band interpolation and search for valleys (24 atoms, 28 bands, 294 irreducible k-points): 2 s on 4 vCPUs (AMD EPYC).", "Together these used 3.4 vCPU-hours."]}}